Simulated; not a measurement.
{"formula": "Li2SnSe3", "space_group": "Cc", "property": "point defect", "of": {"defect": "Sn on Se's site", "site_is_one_of": [["Se", "4a", 0.1235, 0.0972, 0.3746], ["Se", "4a", 0.2921, 0.4174, 0.897], ["Se", "4a", 0.4575, 0.0797, 0.3828]]}, "method": {"name": "r²SCAN+rVV10 supercell at one k-point, searched from several starting structures in PBEsol, corrected for its size, and set against HSE06's band edges", "program": "VASP 6.6.1, with our DFT code for the band edges and the permittivity, and pydefect 0.10.1 for the correction", "known_error": "This sort of defect wasn't checked systematically, but donors' levels deeper than 0.1 eV were 0.4 eV from measured ones on average, and anion vacancies' 0.6 eV; formation energies were 0.5 eV off for Schottky and Frenkel pairs, nearly all in halides, and a like calculation of neutral oxygen vacancies was 0.8 eV off."}, "notes": ["Charges from +4 to −2 were calculated, in a supercell of 48 atoms whose images lie 10.6 Å apart. There, at one mean-value k-point, away from Γ, VASP relaxed 22 defect structures with PBEsol, and then, with r²SCAN+rVV10, the best at each charge that the defect held. A relaxation stops, often at its first step in the second functional, once it is predicted to gain under 4 meV more in the first or 8 meV in the second, and that gain is counted. One that runs out of steps may have up to 50 meV left. The size correction (after Kumagai and Oba) uses a static permittivity of 7.1 to 9.6 by axis.", "Only the nearest neighbours are listed, so longer bonds may be left out.", "The remaining notes are on the crystal's structure and ground state.", "The gap in r²SCAN+rVV10 is typically 20 to 30% too narrow, by our tests."], "caution": "Some of these results are doubtful; see the notes after them.", "structure": {"cell": {"a": 12.522, "b": 7.21, "c": 7.826, "beta": 120.98}, "sites": [["Li", "4a", 0, 0.0658, 0], ["Li", "4a", 0.1739, 0.4123, 0.5264], ["Sn", "4a", 0.3172, 0.0852, -0.0068], ["Se", "4a", 0.1235, 0.0972, 0.3746], ["Se", "4a", 0.2921, 0.4174, 0.897], ["Se", "4a", 0.4575, 0.0797, 0.3828]], "relaxed_in": "r²SCAN+rVV10", "starting_structure": "a measured one from the Crystallography Open Database"}, "values": {"stable_charges": null, "transition_levels": null, "formation_energy_with_fermi_level_at_valence_band_top_eV": null, "formation_energy_with_fermi_level_in_mid_gap_eV": null}, "ground_state": {"method": "r²SCAN+rVV10", "program": "our DFT code", "energy_above_hull_meV_per_atom": 0, "magnetic_order": "none"}, "notes_on_the_results": {"notes": ["The band edges are HSE06's, by our DFT code, 2.2 eV apart. Aligned by the mean electrostatic potential, HSE06's valence-band top lies 0.32 eV below r²SCAN+rVV10's, and its conduction-band bottom 0.21 eV above r²SCAN+rVV10's, whose gap is 1.68 eV with the supercell's settings. These values leave out spin–orbit coupling, which narrows the ground state's gap by 0.07 eV. Unless it is said below, a deep level stays put while those edges move, so its depth changes by that edge's shift.", "The defect's levels aren't settled, since at a charge of +4, +3 and +2 the whole cell rearranged. Started from the same rearrangement, the perfect supercell gains nothing that matters in PBEsol, so the rearrangement is the defect's own, and reaches too far for this cell.", "The study goes on without counting those runs of the defect, so none of the numbers below is settled. That leaves no calculated state at a charge of +4 and +3, though one there may be stable. It may lie far lower, so any formation energy below may be far too high, and any charge beyond those that were calculated is a guess. As the Fermi level rises through the gap, the defect's charge goes from +2 to +1, then 0, then −2. (+2/+1) lies 0.82 eV above the valence-band top and 1.39 eV below the conduction-band bottom. (+1/0) lies 0.90 eV above the valence-band top and 1.31 eV below the conduction-band bottom. (0/−2) lies 1.54 eV above the valence-band top and 0.67 eV below the conduction-band bottom. It takes more than one electron at once, but there the charge −1 lies 0.06 eV higher, so near that a negative U isn't shown.", "At a charge of −2, it has 1 Se at 2.62 Å, 2 Sn at 2.93 to 2.96 Å and 1 Li at 3.12 Å, where Se had 2 Sn at 2.62 Å and 2 Li at 2.63 to 2.67 Å (of which 1 Li is now 3.54 Å away), and lies 0.9 Å off the site, and one Li atom has moved 1.8 Å away from the defect's site. At a charge of 0, it has 2 Sn at 2.98 to 3.12 Å and 4 Se at 3.36 to 3.49 Å, where Se had 2 Sn at 2.62 Å and 2 Li at 2.63 to 2.67 Å (of which 2 Li are now 3.71 to 3.89 Å away), and lies 1.1 Å off the site, and 2 Li atoms have moved 1.6 to 1.9 Å away from the defect's site. At a charge of +1, with one unpaired electron and 48% of the atoms' spin on two Sn and one Se, it has 4 Se at 3.02 to 3.11 Å, 3 Sn at 3.34 to 3.66 Å and 1 Li at 3.66 Å, where Se had 2 Sn at 2.62 Å and 2 Li at 2.63 to 2.67 Å (of which 2 Li are now 3.71 to 3.81 Å away), and lies 1.5 Å off the site, and 2 Li atoms have moved 1.8 to 2.0 Å away from the defect's site. At a charge of +2, it has 4 Se at 2.89 to 3.30 Å, where Se had 2 Sn at 2.62 Å and 2 Li at 2.63 to 2.67 Å (of which 2 Li are now 3.65 to 3.82 Å away and 2 Sn are now 3.75 to 3.83 Å away), and lies 1.7 Å off the site, and 2 Li atoms have moved 1.8 to 2.0 Å away from the defect's site.", "Formation energy, not settled: 2.31 eV with the Fermi level in mid-gap (0.59 eV at the valence-band top and 0.97 eV at the conduction-band bottom), under the conditions of growth that favour the defect most, with chemical potentials, counted from the elements at 0 K, of −0.50 eV for Sn and −0.46 eV for Se, in equilibrium with solid Li₄SnSe₄ from the Materials Project and solid SnSe from the Materials Project. Under the conditions that favour it least, it costs 1.37 eV more.", "At a charge of +1 the defect can capture an electron from the conduction-band bottom, which frees 1.31 eV. Its luminescence isn't settled, since its levels aren't, so these numbers are only for information. The atoms then move, by 7.8 amu^½ Å in mass-weighted distance, and give 0.55 eV to phonons, so the emission peaks at 0.76 eV. Of that relaxation, 0.10 eV is the correction for the cell's size, mostly for the ions' polarisation beyond it. The motion and its forces are only those within the cell. By the forces that set off that motion, the phonons' mean energy is 17 meV, and so the Huang–Rhys factor is 33. That makes the band 0.23 eV wide at half its height in the cold, and 0.40 eV at 300 K. The two states' parabolas cross 0.26 eV up, which is the classical barrier to capture without light. Any error in HSE06's gap passes into these energies.", "At a charge of +4, +3 and +2 at least one starting structure didn't settle, or rearranged the whole cell, and is left out. It didn't settle on every site, so a lower one may have been missed.", "These further numbers aren't settled. States at a charge of +4, +3 and +2 aren't counted, since the whole cell rearranged. If they are counted, then by r²SCAN+rVV10's own states, at +4, +3, +2, +1, 0, −1 and −2, (+4/+3) lies 0.34 eV above the valence-band top, (+3/+2) lies 0.55 eV above the valence-band top and (+2/0) lies 1.10 eV above the valence-band top."]}, "run_times": {"this_property": ["Our DFT code, r²SCAN single point, 2 runs (12 atoms): 12 s (36 k-points) and 18 s (5×5×5 k-mesh) on 4 vCPUs (AMD EPYC 9R45).", "Our DFT code, r²SCAN single point with band energies, 3 runs (12 atoms): from 23 s (36 k-points, bands at 5 k-points) to 43 s (36 k-points, bands at 75 k-points) on 4 vCPUs (Intel Xeon), summing to 99 s.", "Our DFT code, HSE06 single point (12 atoms, 36 k-points): 84 s on 16 vCPUs (Intel Xeon).", "Our DFT code, r²SCAN DFPT Γ-point phonons, permittivity and Born charges with their ground state (12 atoms, 48 k-points, further k-points of its own for the field's response): 95 s on 16 vCPUs (AMD EPYC).", "pydefect, finite-size charge corrections, 29 runs: 1 to 3 s each on 4 vCPUs (AMD EPYC), summing to 37 s.", "Its runs, timed or not, include those on the perfect crystal, and any on an element, but not those behind its hull of competing phases."]}}